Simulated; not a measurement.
{"reaction": "[Cu(C₂H₄NO₂)(H₂O)₃]⁺ + e⁻ ⇌ [Cu(C₂H₄NO₂)(H₂O)] + 2 H₂O", "what": "Reduction of Cu(II) with 1 × acetohydroxamate, at a net charge of +1, to Cu(I), with no proton", "ligand": {"name": "acetohydroxamate", "as_a_neutral_molecule": "C₂H₅NO₂", "SMILES_without_its_movable_protons,_and_with_its_donors_numbered": "CC(=[O:1])[N-:3][O-:2]"}, "about": "An equilibrium in water at 25 °C and infinite dilution, of the sort that decides what wet etches, cleans and polishes dissolve and keep in solution. A complex here has one central atom, and is given in its lowest form found, with whatever number of bound waters that has. Ions and ligands are crossed to fill series, so many of these species would really precipitate, polymerise or react further, or form too slowly to be seen, and none of that is considered.", "series": ["Reduction of M(II) with 1 × acetohydroxamate, at a net charge of +1, to M(I), with no proton", "Reduction of Cu(II) with 1 × L, at a net charge of +1, to Cu(I), with no proton", "Reduction of Cu(II) with n × acetohydroxamate, at a net charge of +2 − n, to Cu(I), with no proton", "Reduction of Cu(II) with 1 × acetohydroxamate, at a net charge of q, to Cu(I), with no proton"], "method": {"solvent": "There are two models of the water, both inside a continuum. The fuller one gives each solute 12 explicit outer waters, beyond any that are bound to its centre. The other has no outer waters. The continuum has no hydrogen bonds, and hydrates small or highly charged ions too weakly, so without outer waters a reaction that neutralises charge is often too favourable by many powers of ten.", "structures": "The learned potential OrbMol-v2, with a cheap continuum and corrections from DFT, searched the number of bound waters, the donors, the protons' places, the shape and the conformation. The lowest forms were then relaxed in B3LYP-D4 by PySCF, in C-PCM water with SMD's radii, with def2-SVP on H to F, def2-TZVP on heavier atoms (less the main groups' f functions), and diffuse functions on N, chalcogens and halogens. They were ranked by their free energy in ωB97M-V, the main method, less 8 kJ/mol for each bound water, which is our estimate of its gain from outer waters. The lowest was given outer waters, as were any close second and any likely form with one or two more bound waters, which may last only among outer ones. The lowest of those was then taken, by that method and the potential's vibrations, or by DFT's own where those were in doubt. It's used in every method. The model with no outer waters uses the form from which that cluster was begun, which needn't be its own lowest. Except under its clusters, a species is described below as it is with no outer waters.", "outer_waters": "The learned potential searched about 250 arrangements of the outer waters on that form, and B3LYP-D4 relaxed the whole of the likeliest cluster in which the solute keeps its protons and ligands. Its vibrations are from one-sided differences of DFT's forces, less the potential's estimate of their anharmonic error. A solute X has the chemical potential of X(H₂O)₁₂, less that of (H₂O)₁₂ at a twelfth of the liquid's concentration. One minimum so stands for the liquid's many arrangements. Bound waters may come off as it relaxes, which leaves more than 12 outer ones, and those further ones are subtracted at water's own chemical potential. The solute's conformation isn't searched again among the waters, so it may keep an inner hydrogen bond that they would really open. A free ligand, or an ion with only water's ligands, usually has the mean of two or three independent searches. Any CCSD(T) value with outer waters is ωB97M-V's, plus what CCSD(T) changes in the reaction without them, in which each proton is for this counted as H₃O⁺ less H₂O. There is none if a species has another form among the waters.", "free_energies": "All methods share the terms for nuclear motion: a rigid rotor with B3LYP-D4's unscaled harmonic vibrations, from differences of its forces, with Grimme's free-rotor entropy for modes under about 100 cm⁻¹. Small imaginary wavenumbers, which waters' nearly free turns often give, count as real. The terms include the spin's multiplicity and the symmetry number, which for a complex and its clusters is that of its donors on the nearest ideal polyhedron, halved if it's chiral and its ligand isn't. A linear complex has the whole molecule's, if that is larger. Other forms, conformers and orbital degeneracy aren't counted. Solutes are at 1 mol/L, and water is the pure liquid.", "energies": "Final energies are single points by PySCF, in the def2-TZVPD basis with density fitting, in SMD's continuum of water at 25 °C, with SMD18's radii for Br and I and at least 2 Å for each metal. Elements past Kr have def2's scalar-relativistic core potentials, and there is no other relativity, no spin–orbit coupling and no counterpoise correction. The second continuum is C-PCM, with 1.2 times the van der Waals radii (1.32 Å for H, and at least 2.4 Å for metals) and no surface tensions. The values in a vacuum are on the same structures. There most ions with two or more negative charges don't bind their last electrons, which only the basis holds in. Open shells are unrestricted. Several fillings of the centre's open shell were tried where its levels lie close.", "water": "With outer waters, a water molecule's chemical potential is the step from (H₂O)₁₂ to (H₂O)₁₃, by the means of about 16 searches of each. Without them, it's that of one molecule in the continuum, at 55.34 mol/L.", "protons": "With outer waters, the proton's chemical potential is calculated, as the step from (H₂O)₁₂ to H⁺(H₂O)₁₂. Without them it isn't calculated: its hydration free energy is −1112.5 kJ/mol, which Tissandier and colleagues derived from measurements (as given by Kelly, Cramer and Truhlar, J. Phys. Chem. B 111, 408).", "electrons": "The electron is at the standard hydrogen electrode, with H₂ gas at 1 bar calculated in the same method.", "properties": "Charges, spins and Wiberg's bond orders are of ωB97M-V's orbitals in SMD, in intrinsic atomic orbitals that are built on the free atoms' Hartree–Fock orbitals. The frontier levels are that calculation's too, where the lowest empty one is often a diffuse state, and the dipole is about the centre of mass.", "tests": "Of 464 species that were searched again with twice the starts, 13 came out over 14 kJ/mol lower with outer waters, which is 2.5 powers of ten in a constant, and 13 as much higher. The largest fall was 25 kJ/mol. Of 925 searches of outer waters on ions that had several, 1 ended over 25 kJ/mol above their middle one, or the lower of two. Such a stray is left out, but wouldn't be noticed in a complex with a ligand, which nearly always has only one. In 189 reactions with no outer waters, ωB97M-V/def2-QZVPPD was 2.9 kJ/mol from the main method on average (4.2% of their free energies' mean size). In 189 reactions with no outer waters, ωB97M-V by Psi4 was 0.9 kJ/mol from the main method on average (1.3% of their free energies' mean size).", "runs": "The runs below include those on rival forms, whose warnings needn't apply to the forms that are used."}, "results": [{"model": "with 12 outer waters", "equation": "[Cu(C₂H₄NO₂)(H₂O)₃]⁺ + e⁻ ⇌ [Cu(C₂H₄NO₂)(H₂O)] + 2 H₂O", "known_error": "Against 76 potentials that were measured, or follow from measured constants, ωB97M-V's values with 12 outer waters were 0.20 V off on average (34% of their mean size), with a mean error of +0.12. The other methods' average misses were: PBE0-D3(BJ) 0.19, r²SCAN-D4 0.31, CCSD(T) 0.08 (on 12). Between like-charged cases that differ only in the ion or the ligand, the 104 changes were off by 35% of their measured mean size, and 96% of the 83 of 0.2 V or more had the right sign. Within one oxidation state, the 46 changes were off by 14% of their measured mean size, and 100% of the 35 of 0.2 V or more had the right sign. The check of ωB97M-V, whose marks were 0.3 V, 50% and 85%, was passed. For the 4 with this case's charges, the mean error was +0.19. For the 12 with this ion, the mean error was −0.09, with a standard deviation of 0.09. Too few have this ligand to give an error for those.", "scatter": "Independent searches of one solute's outer waters scatter by about 6 kJ/mol, which here is a standard deviation of about 0.08 in the value.", "standard potential against the hydrogen electrode, in V": {"ωB97M-V": 0.0, "PBE0-D3(BJ)": 0.15, "r²SCAN-D4": -0.1}, "agreement": "The 3 methods differ in sign, and span 0.25. They share the structures and the model of the water, whose errors aren't in that spread."}, {"model": "with no outer waters", "equation": "[Cu(C₂H₄NO₂)(H₂O)₃]⁺ + e⁻ ⇌ [Cu(C₂H₄NO₂)(H₂O)] + 2 H₂O", "known_error": "Against 76 potentials that were measured, or follow from measured constants, ωB97M-V's values with no outer waters were 0.47 V off on average (83% of their mean size), with a mean error of +0.43. The other methods' average misses were: PBE0-D3(BJ) 0.36, r²SCAN-D4 0.27, LC-ωPBE-D3(BJ) 0.44, CCSD(T) 0.29 (on 12). Between like-charged cases that differ only in the ion or the ligand, the 104 changes were off by 29% of their measured mean size, and 99% of the 83 of 0.2 V or more had the right sign. Within one oxidation state, the 46 changes were off by 18% of their measured mean size, and 100% of the 35 of 0.2 V or more had the right sign. The check of ωB97M-V, whose marks were 0.3 V, 50% and 85%, was missed. For the 4 with this case's charges, the mean error was +0.48. For the 12 with this ion, the mean error was +0.38, with a standard deviation of 0.18. Too few have this ligand to give an error for those.", "standard potential against the hydrogen electrode, in V": {"ωB97M-V": 0.2, "PBE0-D3(BJ)": -0.01, "r²SCAN-D4": -0.2, "LC-ωPBE-D3(BJ)": 0.22}, "agreement": "The 4 methods differ in sign, and span 0.42, or 210% of ωB97M-V's value. They share the structures and the model of the water, whose errors aren't in that spread.", "in_another_continuum": {"ωB97M-V in C-PCM": 0.23}}], "free_energy's_parts_kJ_per_mol, with H₂ as the reductant": {"ωB97M-V energy in a vacuum": 1021.4, "ωB97M-V SMD solvation": 143.1, "the protons' cited hydration": -1112.5, "B3LYP-D4 nuclear motion, with spin and symmetry": -71.5, "total with no outer waters": -19.6, "ωB97M-V change to the model with outer waters": 19.6, "total with 12 outer waters": 0.0}, "species": [{"species": "[Cu(C₂H₄NO₂)(H₂O)₃]⁺", "spin": "doublet", "spins_tried": ["doublet"], "ωB97M-V_⟨S²⟩": 0.752, "coordination_number": 5, "shape": "square pyramidal", "opposite_each_other": ["H₂O and O on N of C₂H₄NO₂", "H₂O and carbonyl O of C₂H₄NO₂"], "bonds_to_the_centre": [{"donor": "O on N of C₂H₄NO₂", "B3LYP-D4_lengths_Å": [1.936], "ωB97M-V_bond_orders": [0.28]}, {"donor": "carbonyl O of C₂H₄NO₂", "B3LYP-D4_lengths_Å": [1.966], "ωB97M-V_bond_orders": [0.23]}, {"donor": "H₂O", "B3LYP-D4_lengths_Å": [2.023, 2.027, 2.319], "ωB97M-V_bond_orders": [0.16, 0.16, 0.06]}], "ωB97M-V_charges_e": {"Cu": 1.43, "C₂H₄NO₂": -0.66, "H₂O, on average": 0.08}, "ωB97M-V_spin_on_the_centre": 0.74, "the_ligands'_movable_protons_are_on": {"amide N": 1}, "most_positive_proton": {"on": "O", "ωB97M-V_charge_e": 0.443, "B3LYP-D4_bond_length_Å": 0.972}, "ωB97M-V_levels_eV": {"highest filled": -9.008, "lowest empty": -0.591}, "ωB97M-V_dipole_D": 5.5, "ωB97M-V_SMD_solvation_energy_kJ_per_mol": -296.7, "B3LYP-D4_zero_point_energy_kJ_per_mol": 370.2, "symmetry_number": 0.5, "searched": {"relaxations by the learned potential": 176, "constitutions ranked by DFT": 32, "forms that DFT began to relax": 9}, "other_forms": [{"form": "[Cu(C₂H₄NO₂)(H₂O)₄]⁺", "spin": "doublet", "shape": "octahedral", "donors": {"carbonyl O of C₂H₄NO₂": 1, "O on N of C₂H₄NO₂": 1, "H₂O": 4}, "the_ligands'_movable_protons_are_on": {"amide N": 1}, "free_energy_above_it_with_no_outer_waters_kJ_per_mol": {"ωB97M-V": 5.8, "PBE0-D3(BJ)": 8.6, "r²SCAN-D4": 6.0, "LC-ωPBE-D3(BJ)": 11.2}}, {"form": "[Cu(C₂H₄NO₂)(H₂O)₂]⁺", "spin": "doublet", "shape": "square planar", "donors": {"carbonyl O of C₂H₄NO₂": 1, "O on N of C₂H₄NO₂": 1, "H₂O": 2}, "the_ligands'_movable_protons_are_on": {"amide N": 1}, "free_energy_above_it_with_no_outer_waters_kJ_per_mol": {"ωB97M-V": 8.0, "PBE0-D3(BJ)": 5.6, "r²SCAN-D4": 8.4, "LC-ωPBE-D3(BJ)": 3.4}}], "B3LYP-D4_harmonic_wavenumbers_cm⁻¹": "14 51 66 70 85 98 110 121 144 155 170 197 252 270 298 330 343 390 403 454 472 487 545 554 619 632 662 693 996 1022 1039 1110 1323 1372 1414 1429 1522 1580 1582 1585 1646 3047 3132 3160 3559 3737 3739 3760 3810 3810 3835", "B3LYP-D4_atoms_Å": "Cu 0.000 0.000 0.000; C 3.242 2.581 0.260; C 2.101 1.633 0.424; O 1.452 1.188 -0.589; N 1.737 1.233 1.624; O 0.703 0.356 1.768; H 2.885 3.485 -0.256; H 3.682 2.858 1.227; H 4.011 2.110 -0.372; O -1.743 1.528 -0.067; O -1.190 -1.484 0.700; O -0.384 -0.620 -1.886; H 2.200 1.532 2.483; H -1.843 1.957 0.798; H -1.540 2.257 -0.676; H -2.074 -1.518 0.297; H -1.343 -1.432 1.659; H -0.119 0.019 -2.570; H -1.315 -0.829 -2.071", "its_clusters_with_outer_waters": [{"hydrogen_bonds_given_to_the_outer_waters": 7, "hydrogen_bonds_taken_from_them": 3, "ωB97M-V_charge_on_them_e": 0.31, "B3LYP-D4_bonds_to_the_centre_Å": {"O on N of C₂H₄NO₂": [1.96], "carbonyl O of C₂H₄NO₂": [1.988], "H₂O": [1.992, 2.026, 2.287]}, "ωB97M-V_chemical_potential_less_that_with_no_outer_waters_kJ_per_mol": -22.2}], "the_first_cluster's_B3LYP-D4_atoms_Å": "Cu 0.000 0.000 0.000; C 2.409 3.302 0.889; C 1.593 2.054 0.828; O 1.023 1.685 -0.260; N 1.452 1.311 1.902; O 0.687 0.176 1.827; H 1.769 4.158 0.624; H 2.837 3.459 1.888; H 3.217 3.239 0.145; O -1.975 1.147 0.108; O -0.546 -1.903 0.220; O -0.352 -0.234 -1.981; H 1.896 1.490 2.829; H -1.984 1.843 0.805; H -2.758 0.580 0.284; H -1.339 -2.071 -0.353; H -0.736 -2.261 1.127; H -0.406 0.663 -2.400; H -1.230 -0.673 -2.072; O 1.259 -1.716 3.694; H 0.970 -1.231 4.498; H 1.138 -1.045 2.975; O 3.941 -0.985 4.091; H 4.428 -1.046 3.256; H 3.062 -1.386 3.903; O -0.956 -2.914 2.687; H -0.143 -2.596 3.163; H -0.949 -3.881 2.744; O -3.629 -3.873 -2.975; H -4.497 -3.677 -3.363; H -3.774 -4.676 -2.450; O -4.035 -0.657 0.542; H -4.963 -0.379 0.571; H -3.809 -0.962 1.456; O 2.578 1.456 4.468; H 1.822 1.088 4.978; H 3.180 0.685 4.361; O -1.852 2.999 2.168; H -2.693 3.421 2.400; H -1.749 2.251 2.807; O -3.140 -1.341 3.028; H -3.748 -1.662 3.711; H -2.415 -2.013 2.969; O -0.142 2.383 -2.667; H 0.412 2.426 -1.858; H 0.459 2.586 -3.399; O 0.369 0.145 5.597; H 0.002 0.110 6.493; H -0.379 0.386 4.993; O -1.348 0.716 3.580; H -2.061 0.050 3.454; H -0.660 0.468 2.913; O -2.581 -1.783 -1.519; H -2.996 -2.529 -2.012; H -3.253 -1.434 -0.891"}, {"species": "[Cu(C₂H₄NO₂)(H₂O)]", "spin": "singlet", "coordination_number": 3, "shape": "distorted T-shaped", "opposite_each_other": ["H₂O and O on N of C₂H₄NO₂"], "bonds_to_the_centre": [{"donor": "O on N of C₂H₄NO₂", "B3LYP-D4_lengths_Å": [1.932], "ωB97M-V_bond_orders": [0.23]}, {"donor": "carbonyl O of C₂H₄NO₂", "B3LYP-D4_lengths_Å": [2.256], "ωB97M-V_bond_orders": [0.07]}, {"donor": "H₂O", "B3LYP-D4_lengths_Å": [1.959], "ωB97M-V_bond_orders": [0.18]}], "ωB97M-V_charges_e": {"Cu": 0.72, "C₂H₄NO₂": -0.82, "H₂O": 0.1}, "the_ligands'_movable_protons_are_on": {"amide N": 1}, "most_positive_proton": {"on": "O", "ωB97M-V_charge_e": 0.442, "B3LYP-D4_bond_length_Å": 0.972}, "ωB97M-V_levels_eV": {"highest filled": -8.23, "lowest empty": 0.62}, "ωB97M-V_dipole_D": 3.51, "ωB97M-V_SMD_solvation_energy_kJ_per_mol": -92.0, "B3LYP-D4_zero_point_energy_kJ_per_mol": 240.9, "symmetry_number": 1, "searched": {"relaxations by the learned potential": 176, "constitutions ranked by DFT": 32, "forms that DFT began to relax": 9}, "other_forms": [{"form": "[Cu(C₂H₄NO₂)(H₂O)]", "spin": "singlet", "shape": "linear", "donors": {"amide N of C₂H₄NO₂": 1, "H₂O": 1}, "the_ligands'_movable_protons_are_on": {"O on N": 1}, "free_energy_above_it_with_no_outer_waters_kJ_per_mol": {"ωB97M-V": -3.4, "PBE0-D3(BJ)": -4.4, "r²SCAN-D4": -1.4, "LC-ωPBE-D3(BJ)": -2.3}}, {"form": "[Cu(C₂H₄NO₂)(H₂O)₂]", "spin": "singlet", "shape": "T-shaped", "donors": {"amide N of C₂H₄NO₂": 1, "H₂O": 2}, "the_ligands'_movable_protons_are_on": {"O on N": 1}, "free_energy_above_it_with_no_outer_waters_kJ_per_mol": {"ωB97M-V": 13.9, "PBE0-D3(BJ)": 15.1, "r²SCAN-D4": 11.8, "LC-ωPBE-D3(BJ)": 19.2}}], "B3LYP-D4_harmonic_wavenumbers_cm⁻¹": "68 71 108 125 143 149 261 272 380 428 441 503 516 628 637 668 984 1014 1037 1111 1324 1374 1419 1434 1553 1585 1612 3040 3124 3145 3566 3746 3814", "B3LYP-D4_atoms_Å": "Cu 0.000 0.000 0.000; C -1.848 -3.934 -0.168; C -1.122 -2.628 -0.009; O -1.462 -1.591 -0.648; N -0.095 -2.600 0.835; O 0.644 -1.479 1.062; H -1.799 -4.247 -1.223; H -2.908 -3.791 0.091; H -1.425 -4.727 0.464; O -0.262 1.785 -0.762; H 0.191 -3.429 1.355; H -0.702 1.795 -1.628; H 0.543 2.319 -0.872", "forms_compared_with_outer_waters": {"about": "Each is from its own search, and as DFT left it. Their free energies are by ωB97M-V and the learned potential's vibrations, and are unsure by about 10 kJ/mol. ", "forms": [{"form": "[Cu(C₂H₄NO₂)(H₂O)]", "spin": "singlet", "shape": "T-shaped", "donors": {"carbonyl O of C₂H₄NO₂": 1, "O on N of C₂H₄NO₂": 1, "H₂O": 1}, "the_ligands'_movable_protons_are_on": {"amide N": 1}, "free_energy_kJ_per_mol": 0}, {"form": "[Cu(C₂H₄NO₂)(H₂O)₂]", "spin": "singlet", "shape": "T-shaped", "donors": {"amide N of C₂H₄NO₂": 1, "H₂O": 2}, "the_ligands'_movable_protons_are_on": {"O on N": 1}, "free_energy_kJ_per_mol": 8}, {"form": "[Cu(C₂H₄NO₂)(H₂O)]", "spin": "singlet", "shape": "linear", "donors": {"amide N of C₂H₄NO₂": 1, "H₂O": 1}, "the_ligands'_movable_protons_are_on": {"O on N": 1}, "free_energy_kJ_per_mol": 14}]}, "its_clusters_with_outer_waters": [{"hydrogen_bonds_given_to_the_outer_waters": 3, "hydrogen_bonds_taken_from_them": 5, "ωB97M-V_charge_on_them_e": -0.1, "B3LYP-D4_bonds_to_the_centre_Å": {"O on N of C₂H₄NO₂": [1.959], "carbonyl O of C₂H₄NO₂": [2.246], "H₂O": [1.939]}, "ωB97M-V_chemical_potential_less_that_with_no_outer_waters_kJ_per_mol": -27.8}], "the_first_cluster's_B3LYP-D4_atoms_Å": "Cu 0.000 0.000 0.000; C -1.516 -4.027 -0.761; C -0.875 -2.725 -0.394; O -1.268 -1.622 -0.897; N 0.118 -2.742 0.477; O 0.734 -1.591 0.875; H -1.428 -4.176 -1.848; H -2.588 -3.979 -0.514; H -1.058 -4.877 -0.238; O -0.320 1.856 -0.462; H 0.428 -3.595 0.976; H -0.956 1.941 -1.230; H 0.540 2.314 -0.692; O -2.362 0.412 2.824; H -1.952 1.277 2.603; H -2.752 0.104 1.973; O -2.409 -0.711 -3.162; H -1.868 -0.950 -3.929; H -1.989 -1.172 -2.394; O -0.969 2.727 2.064; H -0.809 2.545 1.108; H -1.282 3.641 2.119; O 1.276 1.533 3.247; H 0.894 0.635 3.374; H 0.526 2.053 2.884; O 2.101 2.855 -0.831; H 2.532 2.373 -0.071; H 2.201 3.797 -0.628; O -0.033 -0.963 3.371; H 0.269 -1.219 2.458; H -0.915 -0.540 3.219; O -0.027 -3.480 4.411; H -0.100 -2.543 4.090; H -0.935 -3.749 4.616; O -2.141 1.902 -2.393; H -1.939 2.447 -3.169; H -2.230 0.976 -2.737; O 0.939 -4.835 2.220; H 1.900 -4.897 2.324; H 0.619 -4.385 3.043; O 3.164 1.462 1.223; H 3.261 0.517 0.960; H 2.495 1.460 1.951; O 3.361 -1.236 0.505; H 3.561 -1.316 -0.440; H 2.395 -1.458 0.585; O -3.436 -0.422 0.384; H -3.638 0.369 -0.140; H -2.700 -0.857 -0.099"}], "run_times": ["a search by a learned potential (OrbMol-v2, with a cheap continuum), with single points and forces by B3LYP-D4 in C-PCM water in PySCF, 2 runs (19 to 25 atoms): 478 to 1,372 s each on 8 vCPUs (AMD EPYC, Intel Xeon).", "relaxation of the likeliest forms by B3LYP-D4 in C-PCM water, in PySCF (25 atoms): 876 s on 16 vCPUs (Intel Xeon).", "a search by a learned potential (OrbMol-v2, with a cheap continuum), with single points by B3LYP-D4 in C-PCM water in PySCF (3 atoms): 18 s on 8 vCPUs (AMD EPYC).", "relaxation of the likeliest forms by B3LYP-D4 in C-PCM water, in PySCF (3 atoms): 17 s on 4 vCPUs (AMD EPYC).", "vibrations by B3LYP-D4 in C-PCM water, in PySCF, 4 runs (2 to 13 atoms): 5 to 364 s each on 4 vCPUs (AMD EPYC).", "def2-TZVPD single points in PySCF, in four functionals in SMD water, and in ωB97M-V also in C-PCM and a vacuum, 9 runs (2 to 25 atoms): 5 to 1,546 s each on 4 vCPUs (AMD EPYC).", "vibrations by B3LYP-D4 in C-PCM water, in PySCF, 4 runs (16 to 22 atoms): 176 to 989 s each on 16 vCPUs (AMD EPYC, Intel Xeon).", "a search of outer waters by a learned potential (OrbMol-v2, with a cheap continuum), 6 runs (49 to 58 atoms): 621 to 1,047 s each on 32 vCPUs (AMD EPYC, Intel Xeon).", "relaxation with outer waters by B3LYP-D4 in C-PCM water, in PySCF (58 atoms): 1,304 s on 32 vCPUs (AMD EPYC).", "def2-TZVPD single points in PySCF, in three functionals in SMD water, 2 runs (55 to 58 atoms): 1,044 to 1,357 s each on 32 vCPUs (AMD EPYC).", "relaxation with outer waters by B3LYP-D4 in C-PCM water, in PySCF, 5 runs (49 to 55 atoms): 564 to 1,018 s each on 16 vCPUs (AMD EPYC).", "vibrations with outer waters by B3LYP-D4 in C-PCM water, in PySCF, 5 runs (49 to 55 atoms): 1,434 to 2,510 s each on 32 vCPUs (AMD EPYC, Intel Xeon).", "relaxation of the likeliest forms by B3LYP-D4 in C-PCM water, in PySCF (19 atoms): 582 s on 8 vCPUs (Intel Xeon).", "a search for forms with more bound waters by a learned potential (OrbMol-v2, with a cheap continuum), with single points by B3LYP-D4 in C-PCM water in PySCF (19 atoms): 71 s on 8 vCPUs (AMD EPYC).", "def2-TZVPD single points in PySCF, in three functionals in SMD water, 4 runs (49 to 52 atoms): 848 to 1,222 s each on 16 vCPUs (AMD EPYC).", "relaxation by B3LYP-D4 in C-PCM water, in PySCF (2 atoms): 17 s on 4 vCPUs (AMD EPYC)."]}